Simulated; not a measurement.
{"formula": "NbNi2Te3", "space_group": "P2_1/m", "property": "electric field gradients and quadrupole couplings", "method": {"name": "r²SCAN+rVV10", "program": "our DFT code", "known_error": "In our tests on 74 crystals, 83 quadrupole couplings of various elements lay typically 10% from the measured ones, and within 25% four times in five, though small ones can be far off."}, "notes": ["The gradients are for atoms at rest. Vzz is the tensor's principal value of largest size. A coupling is the size of eQVzz/h, for the isotope's tabulated quadrupole moment Q (Stone, IAEA, INDC(NDS)-0833, 2021). A site's number counts its element's sites in the structure's order.", "Spin–orbit coupling is left out, which can move the gradients at and beside Te. In our tests it moved some heavy elements' by next to nothing, and Bi's in Bi₂Se₃ by over half."], "caution": "Some of these results are doubtful; see the notes after them.", "values": {"sites": {"Ni1": {"Vzz_1e21_V_per_m2": 2.76, "asymmetry": 0.41, "isotope": "61Ni", "quadrupole_coupling_size_MHz": 10.8, "highest_NQR_line_MHz": 5.56}, "Ni2": {"Vzz_1e21_V_per_m2": -3.2, "asymmetry": 0.79, "isotope": "61Ni", "quadrupole_coupling_size_MHz": 12.5, "highest_NQR_line_MHz": 6.87}, "Nb": {"Vzz_1e21_V_per_m2": -3.7, "asymmetry": 0.14, "Vzz_axis": "at 22° to its shortest bond (to Ni)", "isotope": "93Nb", "quadrupole_coupling_size_MHz": 28.6, "highest_NQR_line_MHz": 4.76}, "Te1": {"Vzz_1e21_V_per_m2": -24.7, "asymmetry": 0.5}, "Te2": {"Vzz_1e21_V_per_m2": -20.0, "asymmetry": 0.29}, "Te3": {"Vzz_1e21_V_per_m2": 17.2, "asymmetry": 0.63}}}, "structure": {"cell": {"a": 7.544, "b": 3.727, "c": 10.238, "beta": 108.09}, "sites": [["Ni", "2e", 0.0411, 0.25, 0.4327], ["Ni", "2e", 0.5938, 0.25, 0.0901], ["Nb", "2e", 0.2097, 0.25, 0.6999], ["Te", "2e", 0.5796, 0.25, 0.8391], ["Te", "2e", 0.7234, 0.25, 0.4981], ["Te", "2e", 0.949, 0.25, 0.1686]], "relaxed_in": "r²SCAN+rVV10", "starting_structure": "a calculated one, made by putting other elements into a structure from the Materials Project or the Crystallography Open Database and relaxing it with the learned potential PET-OMat"}, "ground_state": {"method": "r²SCAN+rVV10", "program": "our DFT code", "energy_above_hull_meV_per_atom": 0, "magnetic_order": "none"}, "notes_on_the_results": {"notes": ["By Löwdin's projections, Nb's d orbitals hold 4.39 electrons, and dxy + dx²−y² − (dxz + dyz)/2 − dz² is −0.04, with z along the axis of Vzz. These counts move charge from anions to cations, so they compare only between sites with like neighbours, and to about 0.03 electron. A positive imbalance makes Vzz more positive, but uneven p orbitals, which aren't counted, often outweigh it.", "The gradient at Ni1 and Ni2 is less sure than the known error says. In our repeats of gradients over 0.3 × 10²¹ V/m² that passed our other checks, our DFT code's and VASP's sizes differed by over a quarter at 17 of 48 sites of Ni and 12 of 44 of Ir, against 4% of all others.", "At Ni1, Ni2, Te1, Te2 and Te3, a coarser mesh of k-points may change the gradient by up to a quarter, or by 0.04 × 10²¹ V/m² where it is small."]}, "run_times": {"this_property": ["Our DFT code, r²SCAN+rVV10 single point with electric field gradients, 2 runs (12 atoms): 19 s (330 k-points) and 39 s (700 k-points) on 16 vCPUs (AMD EPYC).", "Our DFT code, r²SCAN+rVV10 single point (12 atoms, 330 k-points): 30 s on 16 vCPUs (AMD EPYC).", "Together these used 23 vCPU-minutes."]}}